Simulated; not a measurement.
{"formula": "C12H9AgN4O3", "space_group": "P-1", "property": "relaxed structure and formation energy", "method": {"name": "r²SCAN+rVV10", "program": "dft", "known_error": "On molecular and organic crystals with hydrogen in our tests, none with a Hubbard U, it put 14 formation energies 0.1 eV per atom below their measured enthalpies, and made volumes 5% too small, on average. Its competing phases and elements may have used any of our builds. Put on one zero, their energies agreed within 0.13 meV per atom in nine of ten, but about one magnetic run in fifty ended in another state."}, "notes": ["The hull is built from a list of measured and predicted phases of these elements, in the same method. Most of those were relaxed by a learned potential and then loosely by DFT, which in a few left the potential's cell as it was.", "In our tests the cohesive energies of 22 transition metals missed by 0.4 eV per atom on average, and a compound carries its elements' errors in proportion.", "The formation energy leaves out zero-point energy, which matters with so much hydrogen, and in our tests those of compounds rich in N–H bonds lay 0.06 to 0.19 eV per atom below their measured enthalpies.", "The cohesive energy is relative to free atoms, and not to free molecules.", "An organic compound can lie far above the hull and still keep, since its bonds change only over high barriers.", "The groups are judged by their atoms' distances, and leave out bonds to metals.", "A label such as C1 counts that element's sites, in the structure's order.", "The formation energy is relative to fcc Ag, graphite, O₂ molecules, N₂ molecules and H₂ molecules.", "Our list of phases has no other structure of this formula, so none was compared.", "r²SCAN+rVV10 puts Cu's and Ag's filled d levels too high, so such a compound's gap is typically 0.6 to 1.1 eV too narrow, and can close."], "structure": {"cell": {"a": 8.077, "b": 9.012, "c": 9.704, "alpha": 106.96, "beta": 95.35, "gamma": 116.88}, "sites": [["Ag", "2i", 0.2, 0.4055, 0.3302], ["C", "2i", 0.1003, 0.9987, 0.8602], ["C", "2i", 0.1072, 0.0175, 0.3101], ["C", "2i", 0.1446, 0.1755, 0.882], ["C", "2i", 0.2137, 0.9665, 0.9514], ["C", "2i", 0.2496, 0.9795, 0.5262], ["C", "2i", 0.2623, 0.0826, 0.4401], ["C", "2i", 0.2971, 0.3241, 0.9963], ["C", "2i", 0.369, 0.1149, 0.0631], ["C", "2i", 0.3981, 0.0503, 0.652], ["C", "2i", 0.4095, 0.2908, 0.0862], ["C", "2i", 0.4275, 0.2504, 0.4831], ["C", "2i", 0.4464, 0.7788, 0.3103], ["O", "2i", 0.0207, 0.465, 0.7463], ["O", "2i", 0.1618, 0.6503, 0.6376], ["O", "2i", 0.2132, 0.4284, 0.6152], ["N", "2i", 0.0111, 0.1601, 0.7725], ["N", "2i", 0.0582, 0.1186, 0.2599], ["N", "2i", 0.1338, 0.5161, 0.6656], ["N", "2i", 0.4314, 0.6807, 0.3941], ["H", "2i", 0.0077, 0.2664, 0.7548], ["H", "2i", 0.1246, 0.8478, 0.4975], ["H", "2i", 0.1811, 0.8304, 0.9331], ["H", "2i", 0.3285, 0.4593, 0.013], ["H", "2i", 0.3283, 0.7177, 0.2117], ["H", "2i", 0.3909, 0.9733, 0.7206], ["H", "2i", 0.462, 0.0964, 0.1358], ["H", "2i", 0.4481, 0.3317, 0.4158], ["H", "2i", 0.4696, 0.5971, 0.8234]], "relaxed_in": "r²SCAN+rVV10", "before_relaxation": {"source": "a measured one from the Crystallography Open Database", "space_group": "P-1", "cell": {"a": 8.289, "b": 9.074, "c": 9.879, "alpha": 106.18, "beta": 96.57, "gamma": 116.87}, "sites": [["Ag", "2i", 0.1953, 0.4095, 0.336], ["C", "2i", 0.0959, 0.9937, 0.8573], ["C", "2i", 0.1091, 0.0225, 0.3133], ["C", "2i", 0.1389, 0.1682, 0.8768], ["C", "2i", 0.2048, 0.9618, 0.9488], ["C", "2i", 0.2514, 0.9854, 0.5295], ["C", "2i", 0.2625, 0.0862, 0.4418], ["C", "2i", 0.2917, 0.3152, 0.9912], ["C", "2i", 0.3574, 0.107, 0.059], ["C", "2i", 0.3991, 0.0549, 0.6523], ["C", "2i", 0.4002, 0.2806, 0.0799], ["C", "2i", 0.426, 0.251, 0.4836], ["C", "2i", 0.4469, 0.778, 0.3129], ["O", "2i", 0.0208, 0.4624, 0.7416], ["O", "2i", 0.1631, 0.6479, 0.6393], ["O", "2i", 0.2149, 0.4309, 0.6233], ["N", "2i", 0.009, 0.1531, 0.7685], ["N", "2i", 0.0631, 0.1233, 0.2637], ["N", "2i", 0.1355, 0.5163, 0.6672], ["N", "2i", 0.4334, 0.6809, 0.3968], ["H", "2i", 0.0026, 0.2409, 0.7541], ["H", "2i", 0.1449, 0.8724, 0.5048], ["H", "2i", 0.1758, 0.8452, 0.9363], ["H", "2i", 0.3189, 0.4321, 0.0068], ["H", "2i", 0.3481, 0.7303, 0.2278], ["H", "2i", 0.3949, 0.989, 0.7117], ["H", "2i", 0.4346, 0.0887, 0.1216], ["H", "2i", 0.4374, 0.3176, 0.4238], ["H", "2i", 0.4944, 0.6237, 0.8438]]}}, "values": {"formation_energy_eV_per_atom": -0.072, "energy_above_hull_meV_per_atom": 345, "cohesive_energy_eV_per_atom": 5.05, "band_gap_eV": 2.41, "gap_is_direct": false, "least_direct_gap_eV": 2.44, "density_g_per_cm3": 2.09, "volume_Å3_per_atom": 10.02, "magnetic_order": "none", "covalent_groups_of_non_metals_per_formula_unit": {"C12H9N3": 1, "NO3": 1}, "dimensions_of_bonding": 0, "is_polar": false, "nearest_neighbours_Å": {"N–H": 1.03, "C–H": 1.08, "O–N": 1.24, "C–N": 1.33, "C–C": 1.38, "Ag–N": 2.15}, "neighbours": {"Ag": "2 N at 2.15 and 2.17 Å (159° apart) and 3 O (1 at 2.69, 1 at 2.70 and 1 at 2.80 Å) [1 more O at 3.29 Å]", "C1 and C3": "1 N at 1.37 to 1.38 Å and 2 C at 1.39 to 1.41 Å", "C2": "2 N at 1.33 and 1.36 Å and 1 C at 1.45 Å", "C4, C5, C7, C8, C9 and C10": "1 H at 1.08 to 1.09 Å and 2 C at 1.38 to 1.41 Å (C–C–C 117 to 122°)", "C6": "3 C (1 at 1.39, 1 at 1.40 and 1 at 1.45 Å)", "C11 and C12": "1 H at 1.08 to 1.09 Å, 1 N at 1.33 to 1.34 Å and 1 C at 1.39 Å (N–C–C 122 to 123°)", "O1, O2 and O3": "1 N at 1.24 to 1.27 Å and 1 Ag at 2.69 to 2.80 Å (N–O–Ag 91 to 107°)", "N1": "1 H at 1.03 Å and 2 C at 1.36 and 1.37 Å (C–N–C 108°)", "N2 and N4": "2 C at 1.33 to 1.38 Å (106 to 119° apart) and 1 Ag at 2.15 to 2.17 Å", "N3": "3 O (1 at 1.24, 1 at 1.25 and 1 at 1.27 Å)", "H1": "1 N at 1.03 Å, facing 1 O at 1.77 Å (N–H···O 173°)", "H2, H3, H4, H5, H6, H7, H8 and H9": "1 C at 1.08 to 1.09 Å"}, "shortest_distances_of_other_pairs_Å": {"Ag–C": 3.04}, "lowest_mixture_of_other_formulas": [{"formula": "NH4CH2O2N", "space_group": "Ibam", "share_of_atoms": 0.569, "formation_energy_eV_per_atom": -0.731, "structure_is_from": "the Materials Project"}, {"formula": "C", "share_of_atoms": 0.362}, {"formula": "N2", "space_group": "P4_2/mnm", "share_of_atoms": 0.035, "formation_energy_eV_per_atom": -0.047, "structure_is_from": "the Materials Project"}, {"formula": "Ag", "share_of_atoms": 0.035}], "energy_above_that_mixture_meV_per_atom": 345}, "measured": ["Measured at 223 K: a = 8.289 Å, b = 9.074 Å, c = 9.879 Å, α = 106.18°, β = 96.57° and γ = 116.87° (Kundu et al., Crystal Growth & Design, 2010; COD 4502484). The relaxed volume is 4.9% smaller. In the measured cell, the relaxed fractional coordinates put every atom but H within 0.09 Å of its measured place, and every H within 0.25 Å. A measured place of H is often rough, above all where it was found with X-rays, which hardly see H and put it too near the atom that it is bonded to."], "notes_on_the_results": {"notes": ["DFT reaches this structure both by itself and after a learned potential has taken the relaxation's first steps. No distortion of lower symmetry was looked for, except any that an order of spins or orbitals brings, so the crystal may be unstable against one.", "Through its 3 O, Ag shares an edge with 1 N, and a corner with 1 N. Through its 3 O, N3 shares an edge with 1 Ag, and a corner with 1 Ag. That count leaves out C.", "The strongest bonds, judged by their lengths, form separate Ag₂C₂₄N₆H₁₈ and NO₃ groups, and the shortest contact between those is O–H at 1.77 Å. Between atoms other than H it is Ag–O at 2.69 Å.", "No moments survive from a start with parallel spins.", "The band gap is indirect, from the zone-boundary point k = (0.5, 0, −0.5) to the zone-boundary point k = (0.5, 0, 0). The least direct gap lies at the zone-boundary point k = (0.5, 0, −0.5). Here k is in the reciprocal axes of the conventional cell."]}, "run_times": {"relaxation_and_ground_state": ["The learned potential PET-MAD, first guess at the structure, which DFT may not use (58 atoms): 41 s on 4 vCPUs (AMD EPYC).", "r²SCAN+rVV10 single point, 2 runs (58 atoms, 18 k-points, spin-polarised): 15 to 21 s each on 16 vCPUs.", "r²SCAN+rVV10 relaxation, 5 runs (58 atoms): from 9 s (18 k-points, 2 steps) to 35 s (18 k-points, 14 steps) on 16 vCPUs (AMD EPYC), summing to 1.9 min.", "r²SCAN+rVV10 single point with band energies, 3 runs (58 atoms, 18 k-points): from 11 s (bands at 15 k-points) to 35 s (bands at 59 k-points) on 16 vCPUs, summing to 71 s.", "Together these used 61 vCPU-minutes."]}}